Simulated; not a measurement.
{"title": "Sb(CH₃)₃(g) → Sb(CH₃)₂* + CH₃*, at the two atoms of one dimer (bare Ga and bare P) on GaP(001)-2×4 with mixed dimers", "sort": "dissociative adsorption", "process": "epitaxy on GaP from the vapour, or its doping, pretreatment or contamination", "equation": "Sb(CH₃)₃(g) → Sb(CH₃)₂* + CH₃*", "surface": "GaP(001)-2×4 with mixed dimers: one Ga–P dimer on a whole layer of paired Ga atoms. It is clean. The site is the two atoms of one dimer (Ga and P), which are bare. In the equation, * marks a group on the surface.", "molecules": ["trimethylantimony"], "series": [{"series": "dissociative adsorption, as the crystal changes (reaction: Sb(CH₃)₃(g) → Sb(CH₃)₂* + CH₃*; face: (001)-2×4 with mixed dimers; cover of the other sites: none; site: the two atoms of one dimer)", "what_changes": "the crystal", "here": "GaP, at the two atoms of one dimer (bare Ga and bare P)"}, {"series": "dissociative adsorption, as the reaction changes (crystal: GaP; face: (001)-2×4 with mixed dimers; cover of the other sites: none; at the two atoms of one dimer (bare Ga and bare P))", "what_changes": "the reaction", "here": "Sb(CH₃)₃(g) → Sb(CH₃)₂* + CH₃*"}, {"series": "dissociative adsorption, as the face changes (reaction: Sb(CH₃)₃(g) → Sb(CH₃)₂* + CH₃*; crystal: GaP; cover of the other sites: none)", "what_changes": "the face", "here": "(001)-2×4 with mixed dimers, at the two atoms of one dimer (bare Ga and bare P)"}], "method": {"slab": "The slab has 7 atomic layers, and was built at the bulk's r²SCAN+rVV10 lattice constants. Its lowest two layers are held, as is the underside's ending of H on three dangling bonds in four. The top's reconstruction and cover were chosen, and weren't tested against others. For this record DFT relaxed all but the 56 held atoms of the slab's 124 (Ga₅₀P₅₀H₂₄), in a periodic cell of 15.38 by 15.38 Å at 90° (2.36 nm²) that is 27.5 Å high. Any DFT that went into making the slab beforehand, as for its lattice constants, was done in our DFT code, another plane-wave PAW code.", "dft": "Plane-wave PAW DFT in VASP 6.6.1, with a cutoff of 500 eV, the single k-point (0.25, 0.25), Gaussian smearing of 0.02 eV and a dipole correction. Each gas is one molecule in a box, at the same cutoff. The PAW datasets are VASP's C_GW_new, Ga_d, H_GW, P_h and Sb_GW, whose projectors are applied in real space on slabs. Structures were converged on r²SCAN+rVV10's own forces, to 0.03 eV/Å unless a doubt says otherwise, by our optimiser, in which a learned potential only chooses the next point. Each energy is then a single point from a fresh start, with its total moment held at a whole number. Where a closed shell on a slab had orbitals that polarise easily, or a narrow gap, a start with opposed moments was tried too, and a triplet if that won, if the gap was narrow or, in r²SCAN+rVV10, if one atom had filled and empty levels close together. A molecule with a small gap was tried at other total moments. Other methods began from r²SCAN+rVV10's moments, and on a slab kept an open shell's total. The lowest state is given, and that search can miss a lower one. The values in HSE06-D3(BJ), rev-vdW-DF2 and RPBE are such single points on r²SCAN+rVV10's structures, and not those methods' own minima or saddles. RPBE has no dispersion term, so can put a state that dispersion binds, as it does a large adsorbed molecule, far too high. Short launches in RPBE start each run, seed its spins, and print the charges of r²SCAN+rVV10's orbitals, which they then hold still. Their energies and forces, of which VASP can warn, aren't used.", "search": "Paths were searched with the potential PET-MAD (PET-MAD-S 1.6, learned from r²SCAN without spin), with D3(BJ) added. From 2 choices of reacting atoms it relaxed 104 poses with the bonds half made, tried to climb from 19 of them to saddles, and drove the bonds from 10 other starts, and found 14 paths, repeats included. The choices were of these sorts: Sb(CH₃)₂ goes to the Ga atom and CH₃ to the P atom; Sb(CH₃)₂ goes to the P atom and CH₃ to the Ga atom. 2 of the lowest paths were then tried in DFT. The record gives one that runs downhill from the gas if there is one, and otherwise the lowest, preferring those without side reactions. Each saddle has a negative curvature in DFT, and was followed down on both sides. A lower path, or another reaction altogether, may exist. Any barrier between the gas and the path's start wasn't searched for in DFT.", "zero_point_terms": "They are harmonic, from the vibrations of 19 atoms at and around the reacting bonds, with all the others held. Each is for r²SCAN+rVV10's own states, and needn't suit a method whose value is between others. DFT's are from central differences of 0.03 Å, which soften the turning of an X–H, so that a free H₂'s or HF's reads up to about 200i cm⁻¹. "}, "known_errors": ["This sort of step missed our check against measurements. Against 3 measured activation energies of hydrides' and HCl's sticking on Si(001) and Ge(001), with zero-point terms added and the lowest of our mechanisms for each, r²SCAN+rVV10 was off by 0.33 eV on average (98% of their mean size), and too low in each. On the same structures the error was 0.26 eV (77%) in HSE06-D3(BJ), 0.21 eV (62%) in rev-vdW-DF2, 0.19 eV (57%) in RPBE. An apparent activation energy of sticking is only a rough measure of the saddle's energy from the gas. These checks, and any counts of repeated searches, are from calculations in our DFT code, another code. On our DFT code's structures for 81 cases, VASP's barriers and energies differed from that code's by a mean 0.016 eV in r²SCAN+rVV10 (1.4% of their mean size), by 0.009 eV or less in HSE06-D3(BJ) and RPBE (under 1%), and by 0.031 eV in rev-vdW-DF2 (3%). In the 38 quickest of 64 cases that were repeated whole, r²SCAN+rVV10's values differed by a median 0.013 eV (1%). But three of those searches ended with another path or site, and had values up to fourfold, or 1.5 eV, apart.", "In 94 random steps of this kind, a second search with two to four times the tries found a path more than 0.1 eV lower, or one with no barrier, in 6, where barriers averaged 1.0 eV. Six slower ones hadn't ended, and neither search can find a mechanism that wasn't among its routes.", "In our DFT code, a finer k-mesh moved barriers and reaction energies by under 0.01 eV on average (under 1%), and by 0.17 eV at most.", "Energies are electronic ones, extrapolated to no smearing, with no zero-point, thermal or entropy terms and no spin–orbit coupling. They hold for this slab and coverage, and the slab's size wasn't varied for this case."], "reacting_bonds": {"site_and_mechanism": "Sb(CH₃)₂ goes to the P atom and CH₃ to the Ga atom", "bonds_to_form": ["Sb125–P3", "C126–Ga2"], "bonds_to_break": ["Sb125–C126"]}, "outcome": "One saddle was found on the path.", "values": [{"quantity": "barrier", "definition": "The energy of the saddle less that of the path's start.", "eV": {"r²SCAN+rVV10": 1.61, "HSE06-D3(BJ)": 1.62, "rev-vdW-DF2": 1.54, "RPBE": 1.88}, "agreement": "The slab's 3 methods with dispersion span 0.08 eV, or 5% of r²SCAN+rVV10's value.", "zero_point_term_to_add_eV": {"r²SCAN+rVV10": -0.05}}, {"quantity": "saddle's energy from the gas", "definition": "The energy of the saddle less that of the reactants apart. It's negative where the saddle lies below the gas's level.", "eV": {"r²SCAN+rVV10": 0.65, "HSE06-D3(BJ)": 0.5, "rev-vdW-DF2": 0.71, "RPBE": 1.49}, "agreement": "The slab's 3 methods with dispersion agree on the sign, and span 0.21 eV, or 32% of r²SCAN+rVV10's value. RPBE, without dispersion, has the same sign as r²SCAN+rVV10.", "zero_point_term_to_add_eV": {"r²SCAN+rVV10": -0.03}}, {"quantity": "reverse barrier", "definition": "The energy of the saddle less that of the path's end.", "eV": {"r²SCAN+rVV10": 1.86, "HSE06-D3(BJ)": 1.97, "rev-vdW-DF2": 1.76, "RPBE": 1.8}, "agreement": "The slab's 3 methods with dispersion span 0.21 eV, or 11% of r²SCAN+rVV10's value.", "zero_point_term_to_add_eV": {"r²SCAN+rVV10": -0.04}}, {"quantity": "adsorption energy", "definition": "The energy of the path's start less that of the reactants apart. It's negative where the gas binds, before it reacts. Only places near the reacting sites were searched.", "eV": {"r²SCAN+rVV10": -0.96, "HSE06-D3(BJ)": -1.12, "rev-vdW-DF2": -0.83, "RPBE": -0.39}, "agreement": "The slab's 3 methods with dispersion agree on the sign, and span 0.29 eV, or 30% of r²SCAN+rVV10's value. RPBE, without dispersion, has the same sign as r²SCAN+rVV10.", "zero_point_term_to_add_eV": {"r²SCAN+rVV10": 0.02}}, {"quantity": "reaction energy", "definition": "The energy of the path's end less that of the reactants apart. It's negative where the step releases energy. The product is the minimum in which this path ends, and may not be the lowest.", "eV": {"r²SCAN+rVV10": -1.21, "HSE06-D3(BJ)": -1.47, "rev-vdW-DF2": -1.05, "RPBE": -0.31}, "agreement": "The slab's 3 methods with dispersion agree on the sign, and span 0.42 eV, or 35% of r²SCAN+rVV10's value. RPBE, without dispersion, has the same sign as r²SCAN+rVV10.", "zero_point_term_to_add_eV": {"r²SCAN+rVV10": 0.01}}, {"quantity": "reaction energy to the lowest product found", "definition": "The same equation's energy, to the lowest product of a separate search over sites and conformers, which a learned potential proposed and DFT relaxed. No path to that product was calculated. This case's series take this value. Its route or site, before it relaxed: Sb(CH₃)₂ goes to the Ga atom and CH₃ to the P atom. In it Ga2 is bonded to P3, Ga11, Ga10 and Sb125; P3 is bonded to C126, Ga15, Ga14 and Ga2; Sb125 is bonded to C134, C130 and Ga2; C126 is bonded to H128, H129, H127 and P3.", "eV": {"r²SCAN+rVV10": -1.35, "HSE06-D3(BJ)": -1.56, "rev-vdW-DF2": -1.26, "RPBE": -0.64}, "agreement": "The slab's 3 methods with dispersion agree on the sign, and span 0.30 eV, or 22% of r²SCAN+rVV10's value. RPBE, without dispersion, has the same sign as r²SCAN+rVV10."}], "rate_constants": {"about": "log₁₀ of rates in s⁻¹ over one saddle at one site, by harmonic transition-state theory. Each takes its method's energies, and r²SCAN+rVV10's quantum vibrations of the atoms that the zero-point terms cover, with those under 50 cm⁻¹ raised to that. The spread is that of the methods with dispersion. It isn't the whole error, since tunnelling, other paths, anharmonic motion and the other atoms' entropy are left out. None is given where a barrier is too low for the theory, or from a molecule that the method binds by under 3kT. They haven't been checked against measurements, and aren't rates of growth or etching.", "tables": [{"of": "From the gas over the saddle. It's for a free site and an ideal gas at 1 Torr, and holds while adsorbed molecules mostly desorb again. None is given where they would mostly fill the site.", "rates": [{"celsius": 400, "log10_per_second": {"r²SCAN+rVV10": -3.1, "HSE06-D3(BJ)": -1.9, "rev-vdW-DF2": -3.5, "RPBE": -9.3}, "spread_in_decades": 1.6}, {"celsius": 550, "log10_per_second": {"r²SCAN+rVV10": -2.0, "HSE06-D3(BJ)": -1.1, "rev-vdW-DF2": -2.4, "RPBE": -7.1}, "spread_in_decades": 1.3}, {"celsius": 700, "log10_per_second": {"r²SCAN+rVV10": -1.3, "HSE06-D3(BJ)": -0.5, "rev-vdW-DF2": -1.6, "RPBE": -5.6}, "spread_in_decades": 1.1}]}, {"of": "From the path's start over the saddle. The molecule can desorb instead, so this doesn't rank gases by how readily they react.", "rates": [{"celsius": 400, "log10_per_second": {"r²SCAN+rVV10": 0.8, "HSE06-D3(BJ)": 0.7, "rev-vdW-DF2": 1.3, "RPBE": -1.3}, "spread_in_decades": 0.6}, {"celsius": 550, "log10_per_second": {"r²SCAN+rVV10": 2.9, "HSE06-D3(BJ)": 2.8, "rev-vdW-DF2": 3.4, "RPBE": 1.3}, "spread_in_decades": 0.6}, {"celsius": 700, "log10_per_second": {"r²SCAN+rVV10": 4.4, "HSE06-D3(BJ)": 4.4, "rev-vdW-DF2": 4.8, "RPBE": 3.0}, "spread_in_decades": 0.4}]}, {"of": "Backwards from the path's end over the saddle.", "rates": [{"celsius": 400, "log10_per_second": {"r²SCAN+rVV10": -0.8, "HSE06-D3(BJ)": -1.6, "rev-vdW-DF2": -0.1, "RPBE": -0.3}, "spread_in_decades": 1.5}, {"celsius": 550, "log10_per_second": {"r²SCAN+rVV10": 1.7, "HSE06-D3(BJ)": 1.0, "rev-vdW-DF2": 2.3, "RPBE": 2.1}, "spread_in_decades": 1.3}, {"celsius": 700, "log10_per_second": {"r²SCAN+rVV10": 3.5, "HSE06-D3(BJ)": 2.9, "rev-vdW-DF2": 4.0, "RPBE": 3.8}, "spread_in_decades": 1.1}]}]}, "notes": ["HSE06-D3(BJ)'s exact exchange is on VASP's coarser grid (PRECFOCK = Fast). "], "states": {"about": "All of these are r²SCAN+rVV10's, unless a key names another method. An atom's number is its place in the cell, and a bonded neighbour is any atom within about 1.3 times the sum of the covalent radii, which at a saddle can be a mere contact. Energies count from the surface before the step, with any arriving gas far away. An imaginary wavenumber is from DFT's curvature along a direction that the optimiser's model gave, so its size is roughly a lower limit. A slab's gap and edges are those of the whole thin slab at its k-points, surface states and underside included, so they aren't the material's own. Those points omit Γ, so they can overstate even the slab's gap, and serve only to compare states. Where a molecule has no bound empty level, its LUMO is a state of its box. The dipole is the whole cell's, and is positive where its positive end is on top. Bader's charges are from VASP's smooth valence density, in basins that critic2 found, and in tests lay up to 0.23 e from those of our DFT code (about 6% of Si's, and 10% of H's). ", "in_order": [{"state": "the surface before the step", "is": "a minimum", "bonded_neighbours_Å": {"Ga2": "P3 2.37, Ga11 2.51, Ga10 2.51", "P3": "Ga2 2.37, Ga15 2.38, Ga14 2.39"}, "bader_charges_e": {"Ga2": 0.41, "P3": -0.76}, "gap_eV": {"r²SCAN+rVV10": 1.48, "HSE06-D3(BJ)": 1.94}, "band_edges_from_the_vacuum_eV": {"r²SCAN+rVV10": {"highest_filled": -4.89, "lowest_empty": -3.41}, "HSE06-D3(BJ)": {"highest_filled": -5.05, "lowest_empty": -3.12}}, "dipole_e_Å": -0.3}, {"state": "the arriving gas", "is": "a molecule of SbC₃H₉", "lengths_Å": {"Sb125–C126": 2.17}, "bonded_neighbours_Å": {"Sb125": "C130 2.17, C134 2.17, C126 2.17", "C126": "H129 1.09, H127 1.09, H128 1.09, Sb125 2.17"}, "bader_charges_e": {"Sb125": 1.02, "C126": -0.29}, "homo_lumo_gap_eV": {"r²SCAN+rVV10": 5.34, "HSE06-D3(BJ)": 5.56}}, {"state": "the path's start", "is": "a minimum", "energy_eV": -0.96, "lengths_Å": {"Sb125–P3": 3.83, "C126–Ga2": 4.24, "Sb125–C126": 2.14}, "bonded_neighbours_Å": {"Ga2": "P3 2.42, Ga11 2.51, Ga10 2.51, Sb125 2.70", "P3": "Ga15 2.38, Ga14 2.39, Ga2 2.42", "Sb125": "C126 2.14, C134 2.14, C130 2.14, Ga2 2.70", "C126": "H129 1.09, H127 1.09, H128 1.09, Sb125 2.14"}, "bader_charges_e": {"Ga2": 0.35, "P3": -0.79, "Sb125": 1.09, "C126": -0.37, "sum over the atoms from the gas": 0.24}, "gap_eV": {"r²SCAN+rVV10": 1.49, "HSE06-D3(BJ)": 1.95}, "dipole_e_Å": 0.57, "other_bonds_since_the_reactants": "Ga2–Sb125 formed"}, {"state": "the saddle", "is": "a saddle", "energy_eV": 0.65, "lengths_Å": {"Sb125–P3": 2.74, "C126–Ga2": 2.78, "Sb125–C126": 2.41}, "angles_deg": {"C126–Sb125–P3": 178, "Sb125–C126–Ga2": 58}, "bonded_neighbours_Å": {"Ga2": "Ga10 2.47, Ga11 2.47, Sb125 2.54", "P3": "Ga14 2.35, Ga15 2.35, Sb125 2.74", "Sb125": "C130 2.14, C134 2.15, C126 2.41, Ga2 2.54, P3 2.74", "C126": "H129 1.09, H127 1.09, H128 1.10, Sb125 2.41"}, "bader_charges_e": {"Ga2": 0.27, "P3": -0.77, "Sb125": 1.07, "C126": -0.37, "sum over the atoms from the gas": 0.08}, "gap_eV": {"r²SCAN+rVV10": 0.83, "HSE06-D3(BJ)": 1.28}, "dipole_e_Å": -0.02, "other_bonds_since_the_reactants": "Ga2–Sb125 formed, and Ga2–P3 parted"}, {"state": "the path's end", "is": "a minimum", "energy_eV": -1.21, "lengths_Å": {"Sb125–P3": 2.48, "C126–Ga2": 1.99, "Sb125–C126": 3.55}, "bonded_neighbours_Å": {"Ga2": "C126 1.99, Ga10 2.51, Ga11 2.51, Sb125 2.71", "P3": "Ga15 2.41, Ga14 2.41, Sb125 2.48", "Sb125": "C134 2.15, C130 2.16, P3 2.48, Ga2 2.71", "C126": "H127 1.09, H129 1.09, H128 1.09, Ga2 1.99"}, "bader_charges_e": {"Ga2": 0.52, "P3": -0.69, "Sb125": 0.88, "C126": -0.42, "sum over the atoms from the gas": -0.07}, "gap_eV": {"r²SCAN+rVV10": 1.46, "HSE06-D3(BJ)": 1.92}, "dipole_e_Å": 0.15, "other_bonds_since_the_reactants": "Ga2–Sb125 formed, and Ga2–P3 parted"}]}, "structures": {"about": "Positions in Å of the reacting groups and the atoms that hold them, with the vacuum along +z. The slab is periodic in its plane, so two bonded atoms may be printed a cell apart. The minima and saddles are r²SCAN+rVV10's.", "the path's start": "Ga2 7.75 6.69 14.92; P3 7.75 9.10 15.13; Ga10 5.68 5.83 13.79; Ga11 9.82 5.85 13.78; Ga14 5.95 9.53 13.62; Ga15 9.54 9.51 13.61; Sb125 7.83 6.14 17.56; C126 7.76 4.13 18.30; H127 8.61 3.57 17.90; H128 7.81 4.15 19.39; H129 6.84 3.65 17.96; C130 6.32 7.04 18.78; H131 6.33 8.12 18.60; H132 5.34 6.64 18.50; H133 6.52 6.83 19.83; C134 9.57 6.85 18.59; H135 10.45 6.33 18.22; H136 9.67 7.92 18.40; H137 9.45 6.67 19.66", "the saddle": "Ga2 7.74 5.85 14.90; P3 7.75 10.16 15.16; Ga10 5.57 5.69 13.75; Ga11 9.92 5.71 13.75; Ga14 5.99 9.67 13.67; Ga15 9.50 9.66 13.67; Sb125 7.71 7.79 16.54; C126 7.68 5.66 17.67; H127 8.52 4.98 17.50; H128 7.78 6.05 18.69; H129 6.74 5.11 17.60; C130 5.96 8.31 17.65; H131 5.70 9.35 17.44; H132 5.16 7.64 17.35; H133 6.17 8.18 18.72; C134 9.42 8.32 17.73; H135 10.19 7.57 17.57; H136 9.77 9.30 17.42; H137 9.12 8.33 18.78", "the path's end": "Ga2 7.75 5.56 15.35; P3 7.75 10.11 15.04; Ga10 5.75 5.71 13.84; Ga11 9.75 5.75 13.84; Ga14 5.88 9.64 13.60; Ga15 9.62 9.63 13.60; Sb125 7.72 8.05 16.42; C126 7.79 4.56 17.07; H127 8.05 3.52 16.89; H128 8.54 4.99 17.75; H129 6.81 4.60 17.56; C130 6.11 8.51 17.77; H131 6.30 9.49 18.22; H132 5.18 8.54 17.21; H133 6.05 7.74 18.54; C134 9.36 8.45 17.76; H135 10.30 8.36 17.21; H136 9.26 9.46 18.15; H137 9.34 7.73 18.57"}, "run_times": ["relaxations with the learned potential PET-MAD and D3(BJ) (124 atoms): 49 s on 8 vCPUs (AMD EPYC).", "search for the step's paths with the learned potential PET-MAD and D3(BJ) (137 atoms): 4,104 s on 16 vCPUs (AMD EPYC).", "r²SCAN+rVV10 relaxation in VASP, with the learned potential PET-MAD choosing the steps, 6 runs (124 to 137 atoms): 1,404 to 2,852 s each on 32 vCPUs (AMD EPYC).", "r²SCAN+rVV10 single point in VASP, after a rough start in RPBE, 9 runs (124 to 137 atoms): 855 to 1,363 s each on 32 vCPUs (AMD EPYC, Intel Xeon).", "r²SCAN+rVV10 relaxation of a molecule in VASP, with the learned potential PET-MAD choosing the steps, 2 runs (13 atoms): 214 to 2,487 s each on 8 vCPUs (AMD EPYC, Intel Xeon).", "r²SCAN+rVV10 single point of a molecule in VASP, after a rough start in RPBE (13 atoms): 165 s on 8 vCPUs (AMD EPYC).", "r²SCAN+rVV10 search for saddles and their ends in VASP, with the learned potential PET-MAD choosing the steps (137 atoms): 30,127 s on 32 vCPUs (AMD EPYC).", "rev-vdW-DF2 single point of a molecule in VASP, after a rough start in RPBE (13 atoms): 68 s on 8 vCPUs (AMD EPYC).", "RPBE single point of a molecule in VASP, after a rough start in RPBE (13 atoms): 42 s on 8 vCPUs (AMD EPYC).", "HSE06-D3(BJ) single point of a molecule in VASP, after a rough start in RPBE (13 atoms): 60 s on 8 vCPUs (AMD EPYC).", "rev-vdW-DF2 single point in VASP, after a rough start in RPBE, 5 runs (124 to 137 atoms): 640 to 1,045 s each on 16 vCPUs (AMD EPYC, Intel Xeon).", "RPBE single point in VASP, after a rough start in RPBE, 5 runs (124 to 137 atoms): 542 to 1,029 s each on 16 vCPUs (AMD EPYC, Intel Xeon).", "HSE06-D3(BJ) single point in VASP, after a rough start in RPBE, 5 runs (124 to 137 atoms): 2,624 to 5,013 s each on 32 vCPUs (AMD EPYC, Intel Xeon).", "r²SCAN+rVV10 force constants by finite differences in VASP, 4 runs (124 to 137 atoms): 11,598 to 49,948 s each on 32 vCPUs (AMD EPYC, Intel Xeon).", "r²SCAN+rVV10 force constants by finite differences in VASP (13 atoms): 3,002 s on 8 vCPUs (Intel Xeon).", "search for the lowest product with the learned potential PET-MAD and D3(BJ) (137 atoms): 369 s on 16 vCPUs (Intel Xeon)."]}